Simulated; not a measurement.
{"material": "amorphous Si₈₅Ge₁₅ oxide", "family": "silicate glasses and oxynitrides", "design": {"base": "Si", "second": "Ge", "second_percent": 15, "third": null, "third_percent": 0, "fourth": null, "fourth_percent": 0, "nitrogen": 0}, "nominal_atomic_percent": {"Ge": 5.0, "O": 66.67, "Si": 28.33}, "method": "One cell of this glass, which learned potentials quenched from the melt and DFT then relaxed. One cell's values scatter about the glass's. Springs kept the hot anions from pairing. So fast a quench leaves more disorder than a real glass has, and the composition may really crystallise or unmix. VASP then calculated the cells in r²SCAN+rVV10 at one k-point, without spin. A cell counts as relaxed if no force is over 0.15 eV/Å. A learned potential proposes how the ions follow a strain or a field, and directions in which it slides are pinned. That can leave one cell's modulus a fifth too high. The moduli are Voigt's averages, an upper bound. Neighbours are counted within 1.32 times the cation's usual distance to its three nearest anions, and their means are over the cations. The mean bond length averages each kind of bond's median. The formation energy is from the elements' crystals and molecules, whose runs had their own cutoff and k-meshes, with no correction. The electrons' responses are plain r²SCAN's. The spectrum is of independent electrons on a finer mesh, with the empty bands raised by HSE06's shift. Tauc's line is fitted where α is 30,000 to 100,000 per cm, and no gap is given where it ends well below the cells' lowest transitions. The index is at 633 nm, from ε∞ in a finite field, with that spectrum's dispersion.", "check_against_measurements": {"summary": "Against measurements on dense films and bulk glasses of oxides and oxynitrides, this method's mean error, and its root-mean-square error in a change, were: density 1% low and 5% (45 cases); Young's modulus 18% low and 21% (29 cases); index 1% high and 3% (34 cases); dielectric constant κ 3% low and 37% (76 cases); Tauc gap 13% low and 23% (31 cases, and 1 with no value). Over amorphous materials of all sorts, they were 1% high and 2% for 50 bond lengths, and 1% high and 13% for 53 coordination numbers. No formation energy or thermal conductivity was compared.", "properties": {"density": {"bar": "met", "least_change_taken_as_resolved": "12%"}, "Young's modulus": {"bar": "missed, with an error in a change of 21% (23% among films), against a bar of 11% and 64% for predicting no change", "least_change_taken_as_resolved": "26%"}, "refractive index": {"bar": "missed, with an error in a change of 4.1% among films, against a bar of 3.5% and 19% for predicting no change", "least_change_taken_as_resolved": "7%"}, "dielectric constant κ": {"bar": "missed, with an error in a change of 37% (45% among films), against a bar of 15% and 90% for predicting no change", "least_change_taken_as_resolved": "57%"}, "Tauc gap": {"bar": "missed, with an error in a change of 23%, against a bar of 9% and 39% for predicting no change", "least_change_taken_as_resolved": "26%"}, "mean bond length": {"bar": "missed, with an error in a change of 2.7% among films, against a bar of 2% and 22% for predicting no change", "least_change_taken_as_resolved": "4%"}, "mean coordination number": {"bar": "missed, with an error in a change of 13% (15% among films), against a bar of 10% and 69% for predicting no change", "least_change_taken_as_resolved": "17%"}}}, "atoms_in_the_cell": {"Ge": 5, "O": 66, "Si": 28}, "density_g_per_cm3": 2.459, "youngs_modulus_gpa": 65.722, "mean_coordination": 4.0, "mean_bond_length_angstrom": 1.638, "formation_energy_ev_per_atom": -2.805, "static_dielectric_constant": 3.967, "refractive_index": 1.486, "tauc_gap_ev": 6.684, "bulk_modulus_gpa": 35.483, "shear_modulus_gpa": 27.584, "electronic_dielectric_constant": 2.184, "hse06_gap_between_levels_at_gamma_ev": 6.784, "failures": [], "structure_from_the_learned_potential": {"cubic_cell_side_angstrom": 11.441, "positions_angstrom": {"Ge": [[7.433, 7.915, 7.15], [8.801, 3.343, 9.135], [6.995, 10.883, 8.09], [0.199, 1.7, 11.257], [4.499, 3.674, 10.022]], "O": [[4.708, 9.192, 10.875], [4.631, 8.502, 1.907], [1.444, 0.233, 2.721], [11.435, 1.318, 9.583], [4.454, 10.404, 8.576], [7.552, 3.293, 7.956], [10.51, 8.312, 1.122], [6.562, 7.068, 5.908], [0.129, 3.397, 0.117], [3.415, 10.173, 3.466], [2.39, 5.048, 4.311], [7.39, 6.967, 8.635], [6.151, 2.031, 2.035], [2.386, 7.014, 6.185], [10.702, 1.041, 7.066], [4.032, 5.331, 10.216], [10.396, 6.056, 5.727], [1.268, 2.852, 3.127], [7.678, 0.383, 0.691], [6.58, 9.419, 7.238], [1.301, 1.285, 5.147], [8.773, 5.414, 3.664], [2.483, 7.012, 8.827], [10.398, 7.541, 3.602], [6.253, 0.918, 7.506], [8.058, 0.512, 3.253], [10.218, 1.056, 0.594], [1.339, 2.391, 7.563], [11.305, 4.993, 3.592], [8.24, 2.925, 0.809], [2.979, 7.382, 0.013], [9.512, 10.97, 5.252], [9.846, 6.092, 8.243], [9.127, 8.131, 6.746], [8.451, 4.823, 9.996], [5.68, 9.039, 4.28], [8.65, 1.819, 9.997], [8.701, 11.076, 7.807], [1.738, 1.008, 0.236], [3.173, 2.568, 10.28], [6.649, 6.862, 3.289], [5.942, 3.067, 6.016], [6.638, 10.716, 9.795], [2.309, 0.05, 9.354], [4.33, 6.807, 4.458], [10.374, 3.355, 8.364], [9.257, 7.287, 10.5], [2.24, 9.308, 7.66], [10.624, 1.191, 3.556], [4.367, 0.335, 10.895], [2.878, 0.24, 6.845], [5.78, 10.879, 2.384], [1.636, 4.965, 1.71], [3.41, 2.642, 6.075], [8.308, 1.655, 6.073], [6.735, 4.652, 1.972], [0.243, 7.717, 7.42], [0.943, 9.113, 2.915], [5.8, 3.394, 11.173], [4.131, 5.071, 6.362], [9.94, 10.108, 2.878], [10.746, 5.754, 0.685], [4.807, 3.426, 8.325], [8.394, 6.657, 1.391], [2.583, 9.818, 1.014], [1.413, 5.466, 10.585]], "Si": [[7.649, 5.853, 2.572], [8.699, 6.302, 9.352], [6.894, 0.574, 2.121], [3.701, 8.697, 0.592], [6.678, 3.287, 1.119], [8.716, 1.513, 0.151], [2.213, 1.639, 6.41], [0.635, 4.89, 0.427], [10.204, 6.019, 4.132], [2.938, 10.686, 8.089], [5.057, 10.535, 10.085], [2.081, 10.211, 2.53], [3.273, 5.967, 5.325], [4.559, 3.566, 6.725], [2.744, 6.31, 10.257], [9.309, 0.451, 6.548], [9.528, 11.432, 3.696], [7.019, 2.221, 6.872], [11.318, 2.05, 8.161], [4.899, 9.674, 3.02], [2.91, 0.985, 10.547], [1.853, 7.745, 7.527], [0.792, 1.394, 3.633], [1.332, 4.468, 3.229], [9.736, 7.003, 0.571], [5.812, 7.435, 4.521], [10.818, 8.777, 2.646], [10.295, 7.022, 7.007]]}}, "structure_relaxed_by_dft": {"cubic_cell_side_angstrom": 11.419, "positions_angstrom": {"Ge": [[7.406, 7.899, 7.138], [8.792, 3.345, 9.13], [6.981, 10.874, 8.079], [0.202, 1.684, 11.245], [4.498, 3.659, 9.988]], "O": [[4.696, 9.168, 10.86], [4.614, 8.48, 1.915], [1.417, 0.227, 2.717], [0.014, 1.308, 9.57], [4.459, 10.392, 8.563], [7.544, 3.318, 7.947], [10.496, 8.308, 1.117], [6.538, 7.045, 5.898], [0.097, 3.383, 0.119], [3.393, 10.15, 3.472], [2.385, 5.038, 4.291], [7.354, 6.953, 8.626], [6.131, 2.031, 2.033], [2.375, 7.007, 6.16], [10.704, 1.028, 7.064], [4.042, 5.321, 10.186], [10.376, 6.032, 5.717], [1.254, 2.848, 3.108], [7.653, 0.372, 0.694], [6.564, 9.411, 7.22], [1.299, 1.289, 5.137], [8.746, 5.386, 3.657], [2.485, 7.0, 8.803], [10.345, 7.529, 3.597], [6.247, 0.939, 7.499], [8.028, 0.508, 3.259], [10.199, 1.032, 0.6], [1.355, 2.403, 7.55], [11.286, 5.0, 3.564], [8.232, 2.908, 0.815], [2.965, 7.354, 0.014], [9.494, 10.941, 5.253], [9.8, 6.064, 8.221], [9.103, 8.114, 6.732], [8.434, 4.819, 10.007], [5.668, 9.03, 4.285], [8.636, 1.81, 9.976], [8.692, 11.056, 7.814], [1.747, 1.008, 0.261], [3.163, 2.56, 10.248], [6.649, 6.868, 3.275], [5.954, 3.083, 5.985], [6.64, 10.698, 9.789], [2.31, 0.028, 9.358], [4.32, 6.797, 4.428], [10.367, 3.352, 8.358], [9.239, 7.297, 10.465], [2.237, 9.292, 7.638], [10.587, 1.201, 3.562], [4.373, 0.337, 10.891], [2.879, 0.25, 6.843], [5.751, 10.859, 2.379], [1.641, 4.951, 1.684], [3.421, 2.64, 6.037], [8.315, 1.662, 6.081], [6.716, 4.649, 1.956], [0.236, 7.692, 7.413], [0.935, 9.082, 2.924], [5.804, 3.375, 11.134], [4.122, 5.072, 6.346], [9.913, 10.095, 2.875], [10.734, 5.756, 0.657], [4.801, 3.405, 8.291], [8.388, 6.642, 1.381], [2.57, 9.795, 1.016], [1.421, 5.422, 10.536]], "Si": [[7.634, 5.842, 2.558], [8.666, 6.293, 9.342], [6.868, 0.571, 2.122], [3.687, 8.668, 0.596], [6.667, 3.279, 1.111], [8.7, 1.493, 0.153], [2.222, 1.647, 6.392], [0.632, 4.873, 0.405], [10.174, 6.001, 4.123], [2.938, 10.664, 8.079], [5.059, 10.513, 10.078], [2.062, 10.188, 2.531], [3.264, 5.961, 5.302], [4.564, 3.567, 6.692], [2.744, 6.289, 10.226], [9.305, 0.446, 6.553], [9.5, 11.414, 3.7], [7.02, 2.24, 6.862], [11.315, 2.048, 8.152], [4.879, 9.657, 3.025], [2.912, 0.978, 10.541], [1.847, 7.73, 7.508], [0.778, 1.397, 3.628], [1.331, 4.462, 3.204], [9.722, 7.003, 0.555], [5.803, 7.423, 4.507], [10.786, 8.762, 2.646], [10.268, 6.999, 6.996]]}}, "run_times": ["melt and quench on the learned potential PET-MAD-S 1.6 (with VASP's single points, to correct its pressure), 6 runs (99 atoms): 6,805 to 8,438 s each on 4 vCPUs (AMD EPYC).", "r²SCAN+rVV10 relaxation in VASP, 6 runs (99 atoms): 420 to 980 s each on 16 vCPUs (AMD EPYC).", "r²SCAN response to a field in VASP, 4 runs (99 atoms): 1,297 to 1,953 s each on 16 vCPUs (AMD EPYC).", "r²SCAN+rVV10 force constants in VASP, 4 runs (99 atoms): 643 to 1,640 s each on 16 vCPUs (AMD EPYC).", "r²SCAN+rVV10 elastic constants in VASP, 6 runs (99 atoms): 1,588 to 2,943 s each on 16 vCPUs (AMD EPYC).", "HSE06 levels in VASP, 4 runs (99 atoms): 151 to 218 s each on 16 vCPUs (AMD EPYC).", "r²SCAN optical spectrum in VASP, 4 runs (99 atoms): 483 to 1,256 s each on 16 vCPUs (AMD EPYC, Intel Xeon).", "r²SCAN response to a field in VASP (again, by damped steps, as the Born charges had missed their sum rule), 3 runs (99 atoms): 1,747 to 2,815 s each on 16 vCPUs (AMD EPYC, Intel Xeon)."]}